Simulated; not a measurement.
{"formula": "SrSn2S4", "space_group": "Pnma", "property": "Bader charges", "method": {"name": "r²SCAN+rVV10, with Bader's analysis of the density", "program": "our DFT code", "known_error": "In our tests on over 100 crystals, our DFT code's and VASP's mean charges of an element differed by 0.01 e in the median, and by about 0.3 e at most, in perchlorates, where our DFT code's match a calculation with all the electrons."}, "notes": ["Sites are numbered by element in the order of the structure's list, and are given only where an element's atoms differ by 0.05 e or more.", "A Bader charge is not an oxidation state: in a salt it's usually smaller, and in an alloy it also counts how the atoms share the space.", "Our own script averages the atoms' charges, and gives any maximum of the density on a bond between two like atoms of a non-metal or metalloid to those atoms.", "The values leave out spin–orbit coupling.", "The remaining notes are on the crystal's structure and ground state.", "The gap in r²SCAN+rVV10 is typically 20 to 30% too narrow, by our tests."], "structure": {"cell": {"a": 14.498, "b": 8.43, "c": 6.68}, "sites": [["Sr", "4c", 0.2281, 0.25, 0.4845], ["Sn", "4a", 0, 0, 0], ["Sn", "4c", 0.41, 0.25, 0.9112], ["S", "4c", 0.0621, 0.25, 0.7359], ["S", "4c", 0.4101, 0.25, 0.267], ["S", "8d", 0.1644, 0.5283, 0.2504]], "relaxed_in": "r²SCAN+rVV10", "starting_structure": "a calculated one from the Alexandria database"}, "values": {"mean_charges_e": {"Sr": 1.57, "Sn": 1.37, "S": -1.08}, "charges_of_unlike_sites_e": {"Sn1": 1.13, "Sn2": 1.6, "S1": -1.05, "S2": -1.03, "S3": -1.11}, "mean_basin_volumes_Å3": {"Sr": 19.6, "Sn": 21.2, "S": 35.3}}, "ground_state": {"method": "r²SCAN+rVV10", "program": "our DFT code", "energy_above_hull_meV_per_atom": 83, "magnetic_order": "none"}, "run_times": {"this_property": ["Our DFT code, r²SCAN+rVV10 single point with Bader charges (28 atoms, 48 k-points): 25 s on 16 vCPUs (AMD EPYC)."]}}